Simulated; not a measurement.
{"formula": "Ta2NbFe3", "space_group": "P4/mmm", "property": "relaxed structure and formation energy", "method": {"name": "r²SCAN", "program": "dft", "known_error": "On magnetic metals in our tests, it missed measured formation enthalpies by 0.08 eV per atom and volumes by 2% on average. Its competing phases and elements may have used any of our builds. Put on one zero, their energies agreed within 0.13 meV per atom in nine of ten, but about one magnetic run in fifty ended in another state."}, "notes": ["A learned potential took the relaxation's first steps, and DFT finished it. No distortion of lower symmetry was looked for, except any that an order of spins or orbitals brings, so the crystal may be unstable against one.", "The values with spin–orbit coupling rest on a further run, with no atom moved and the spins started along c. All the others leave it out.", "The hull is built from a list of measured and predicted phases of these elements, in the same method. Most of those were relaxed by a learned potential and then loosely by DFT, which in a few left the potential's cell as it was.", "In our tests the cohesive energies of 22 transition metals missed by 0.4 eV per atom on average, and a compound carries its elements' errors in proportion.", "The states at the Fermi level are averaged over about 0.1 eV.", "A label such as Fe1 counts that element's sites, in the structure's order.", "The formation energy is relative to bcc Ta, bcc Nb and ferromagnetic bcc Fe.", "Our list of phases has no other structure of this formula, so none was compared.", "r²SCAN puts the magnetic metals Cr, Fe and Co too low in energy beside many of their compounds, so one that has been made can seem unstable, most of all where that element is among its competing phases. In our tests, the formation energies of CoSb, Co₂P, Zr₂Co, HfCo₂, FeGe, FeSi and Cr₃Si lay about 0.1 to 0.2 eV per atom above measured ones, but those of Pt's alloys with Cr or Fe (CrPt₃, FePt, FePt₃ and Fe₃Pt) lay about as far below.", "r²SCAN can give a metal moments that are too large, or that the real one lacks, and can choose the wrong order."], "values": {"formation_energy_eV_per_atom": -0.012, "energy_above_hull_meV_per_atom": 63, "cohesive_energy_eV_per_atom": 6.07, "band_gap_eV": 0.0, "states_at_fermi_level_per_eV_per_atom": 0.67, "unenhanced_sommerfeld_coefficient_mJ_per_K2_per_mol_of_atoms": 1.59, "density_g_per_cm3": 11.94, "volume_Å3_per_atom": 14.43, "magnetic_order": "ferromagnetic", "kind_of_order_is_decided_in_this_method": true, "net_moment_μB_per_formula_unit": 2.99, "formation_energy_with_spin_orbit_eV_per_atom": -0.021, "band_gap_with_spin_orbit_eV": 0.0, "states_at_fermi_level_with_spin_orbit_per_eV_per_atom": 0.67, "dimensions_of_bonding": 3, "is_polar": false, "nearest_neighbours_Å": {"Ta–Fe": 2.64, "Nb–Fe": 2.67}, "neighbours": {"Ta": "8 Fe (4 at 2.64 and 4 at 2.65 Å), 5 Ta (1 at 3.06 and 4 at 3.07 Å) and 1 Nb at 3.07 Å", "Nb": "8 Fe at 2.67 Å, 4 Nb at 3.07 Å and 2 Ta at 3.07 Å", "Fe1": "8 Ta at 2.65 Å and 6 Fe (2 at 3.04 and 4 at 3.07 Å)", "Fe2": "4 Ta at 2.64 Å, 4 Nb at 2.67 Å and 6 Fe (1 at 3.04, 4 at 3.07 and 1 at 3.12 Å)"}, "lowest_mixture_of_other_formulas": [{"formula": "Ta6Fe7", "space_group": "R-3m", "share_of_atoms": 0.722, "formation_energy_eV_per_atom": -0.094, "structure_is_from": "the Materials Project"}, {"formula": "Nb6Fe7", "space_group": "R-3m", "share_of_atoms": 0.206, "formation_energy_eV_per_atom": -0.033, "structure_is_from": "the Materials Project"}, {"formula": "Nb", "share_of_atoms": 0.071}], "energy_above_that_mixture_meV_per_atom": 63}, "structure": {"cell": {"a": 3.066, "c": 9.208}, "sites": [["Ta", "2g", 0, 0, 0.3337], ["Nb", "1a", 0, 0, 0], ["Fe", "1d", 0.5, 0.5, 0.5], ["Fe", "2h", 0.5, 0.5, 0.1696]], "relaxed_in": "r²SCAN", "before_relaxation": {"source": "a calculated one from the Alexandria database", "space_group": "P4/mmm", "cell": {"a": 3.068, "c": 9.208}, "sites": [["Ta", "2g", 0, 0, 0.3332], ["Nb", "1a", 0, 0, 0], ["Fe", "1d", 0.5, 0.5, 0.5], ["Fe", "2h", 0.5, 0.5, 0.1714]]}}, "run_times": {"relaxation_and_ground_state": ["The learned potential PET-OMat, first guess at the structure, which DFT may not use (6 atoms): 17 s on 4 vCPUs (AMD EPYC).", "r²SCAN single point, 5 runs (6 atoms, spin-polarised): from 16 s (128 k-points) to 31 s (486 k-points, light settings) on 4 vCPUs (AMD EPYC), summing to 2.0 min.", "r²SCAN relaxation, 9 runs (spin-polarised): from 7 s (6 atoms, 432 k-points, 6 steps) to 76 s (24 atoms, 256 k-points, 5 steps) on 16 vCPUs (AMD EPYC), summing to 3.8 min.", "r²SCAN single point, 22 runs: from 5 s (6 atoms, 486 k-points, light settings) to 33 s (12 atoms, 324 k-points, spin-polarised, light settings) on 4 vCPUs (AMD EPYC), summing to 6.3 min.", "r²SCAN single point, 7 runs (spin-polarised): from 10 s (12 atoms, 400 k-points, light settings) to 56 s (24 atoms, 256 k-points) on 16 vCPUs (AMD EPYC), summing to 2.6 min.", "r²SCAN single point with band energies (6 atoms, 1,024 k-points, bands at 234 k-points, spin-polarised): 22 s on 16 vCPUs (Intel Xeon).", "r²SCAN single point with density of states (6 atoms, 200 k-points, 1,600-point k-mesh for the density of states, spin-polarised): 23 s on 4 vCPUs (AMD EPYC).", "r²SCAN+SOC single point with density of states (6 atoms, 200 k-points, 1,600-point k-mesh for the density of states): 17 s on 16 vCPUs (AMD EPYC).", "Together these used 2.5 vCPU-hours."]}}